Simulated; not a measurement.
{"material": "amorphous SiO₂/largely crystalline HfO₂ with an oxide layer of 50% Be and 50% Mg", "family": "dipole layers between amorphous silica and largely crystalline hafnia", "design": {"dopant": "Mg", "codopant": "Be", "share": 50}, "added_cations_1e14_per_cm2": {"Be": 3.63, "Mg": 3.63}, "method": "Learned potentials made this structure. NEP89 quenched the two films, and PET-MAD relaxed them, and then, with every mass set to 25 u, melted the middle of the stack at 5000 K, held it at 3200 K for 4.5 ps, cooled it to 1400 K in 9 ps and then to 100 K, and relaxed it. r²SCAN at 500 eV (PAW, Γ point, dipole correction) then relaxed it for up to 12 steps, towards 0.12 eV/Å. Atoms tagged 0 stayed where the potentials put them, and those tagged 2 moved as one body. The undoped stacks' and crystalline oxides' values were calculated beforehand in the DFT code, with the same PAW files. A threshold shift is the vacuum step of a blank, which is the same stack with a layer of HfO₂, less this stack's.", "check_against_measurements": "This method missed its check: for six elements, differences between mean shifts were 0.32 V off, where 0.25 was allowed and predicting no change gives 0.44. That supports a large change's direction, and not its size. The other quantities are unchecked. No measured shift was compared for Be.", "limits": "There is no silicon channel, gate metal or fixed charge, and the layer was put at the interface by hand. The potentials have no explicit long-range electrostatics. PET-MAD's energies favour large dipoles more than r²SCAN's do, so it probably exaggerates differences between layers. The slab's free faces can set its gap. The melt's height is fixed by an assumed volume for each oxide, which the added thickness mostly repeats.", "note": "This is one small glass. Its step scatters from glass to glass by 0.6 to 1.2 V, depending on the layer, so only the mean of many is a prediction. A state's shares are as the DFT code divides it among the atoms, and another division would give other shares.", "zero_of_the_shifts": "The blank only adds HfO₂ to HfO₂, which should shift nothing, yet its vacuum step lies 0.26 ± 0.05 V from that of the stack with no layer, for an unknown cause. So the zero of these shifts is unsure by about that much, and those from the blank were mostly more negative than the measured ones. This layer's mean shift is negative from the blank and positive from the stack with no layer, so the calculation doesn't show which way it moves a threshold.", "threshold_shift_of_all_cells_V": {"mean": -0.134, "standard_error": 0.073, "cells": 125, "mean_from_the_stack_with_no_layer": 0.137}, "r2SCAN": {"vacuum_step_hafnia_less_silica_eV": -3.58, "slab_gap_eV": 2.703, "highest_filled_state_shares": {"O": 0.95, "Si": 0.04, "Hf": 0.0, "Be": 0.0, "Mg": 0.01}, "lowest_empty_state_shares": {"O": 0.4, "Si": 0.0, "Hf": 0.59, "Be": 0.0, "Mg": 0.0}, "threshold_shift_V": 2.29, "largest_force_left_eV_per_angstrom": 0.104, "dopants": {"Be": {"effective_coordination_number": 2.96, "oxygen_bond_angstrom": 1.551, "share_of_its_oxygens_on_Si": 0.36, "share_of_its_oxygens_on_Hf": 0.64}, "Mg": {"effective_coordination_number": 3.67, "oxygen_bond_angstrom": 2.008, "share_of_its_oxygens_on_Si": 0.79, "share_of_its_oxygens_on_Hf": 0.29}}, "Si_O_Si_bridges": 41, "oxygens_on_one_Si": 15, "O_O_bonds": 0}, "structure_from_the_learned_potentials": {"cell_angstrom": [10.5, 10.5, 28.0], "elements": "O Si O Si O O O Si Si Si Si O O O O O O O Si O O O O O O O O Si Si O O O Si Si Si Si O O O O O Si O Si Si O O Si O O O Si Si Si O O Si O O O O O O O O O O Si Si O O Si O O O Hf Hf O O O O Hf Hf O O Hf O O O Hf Hf O Hf O O O O O O Hf Hf Hf O Hf Hf O O O O O O O O O Hf Hf Hf O O O O Hf Hf O O O Hf O O Hf O Hf Hf O Hf O O O O Hf O O O O O Be O Be Be O O O O Mg Mg Be Mg Mg O O", "tags": "0001110010001000011100110010001011000011000011100001111111001111101111101221112211222212211111211122221112111111111222212222221111212121221222221111111111111111", "positions_angstrom": [[5.39, 8.342, 5.843], [2.246, 3.444, 5.927], [2.34, 6.485, 7.911], [1.218, 1.216, 13.366], [9.087, 5.146, 10.651], [5.313, 1.154, 13.195], [1.194, 2.421, 5.21], [0.856, 8.887, 6.426], [8.973, 4.078, 9.439], [4.861, 2.137, 6.542], [2.404, 6.354, 6.282], [0.125, 1.775, 7.535], [9.554, 9.779, 10.499], [1.341, 10.381, 5.988], [5.27, 7.155, 8.159], [6.27, 3.005, 6.554], [5.158, 4.375, 8.402], [1.205, 5.759, 11.476], [2.638, 2.018, 10.949], [6.374, 7.499, 12.686], [3.773, 2.955, 5.635], [7.704, 4.504, 8.438], [8.826, 1.391, 12.049], [1.928, 7.937, 12.865], [3.962, 6.274, 5.914], [1.108, 8.76, 8.023], [2.389, 8.009, 10.153], [6.443, 4.4, 7.407], [5.823, 9.786, 6.457], [7.312, 9.922, 5.868], [7.262, 0.355, 10.337], [1.628, 7.661, 5.687], [4.974, 7.865, 11.973], [7.429, 1.933, 10.88], [0.986, 2.712, 8.515], [5.941, 8.342, 9.015], [6.418, 5.698, 6.414], [5.719, 9.681, 8.086], [0.562, 0.026, 12.405], [2.19, 0.299, 14.282], [4.353, 1.982, 8.093], [0.433, 1.247, 6.031], [5.031, 0.62, 5.984], [8.786, 10.09, 6.421], [9.441, 10.384, 12.011], [3.377, 0.606, 11.285], [2.684, 7.322, 15.668], [1.553, 7.498, 8.925], [9.752, 8.802, 6.158], [9.444, 0.815, 5.569], [1.853, 4.984, 5.592], [2.357, 6.404, 12.427], [10.262, 6.27, 10.857], [7.066, 2.963, 16.302], [1.562, 1.815, 9.745], [3.951, 6.569, 12.068], [5.978, 2.556, 13.526], [6.063, 2.478, 10.084], [0.121, 3.906, 9.162], [8.699, 10.322, 8.036], [7.541, 8.387, 9.332], [4.239, 9.172, 12.624], [5.219, 8.31, 10.437], [0.128, 6.833, 9.39], [3.62, 3.189, 10.396], [2.088, 3.343, 7.526], [8.611, 9.509, 13.054], [8.262, 9.849, 9.517], [4.809, 3.023, 9.281], [8.577, 2.628, 9.961], [7.04, 2.896, 12.302], [5.295, 6.881, 6.557], [8.131, 7.508, 15.52], [7.739, 0.547, 22.786], [7.411, 9.297, 20.973], [10.017, 6.148, 18.663], [1.994, 9.547, 18.456], [6.141, 0.541, 19.181], [10.18, 0.552, 22.735], [4.882, 9.303, 20.777], [6.816, 4.55, 16.382], [8.551, 5.544, 15.764], [1.048, 4.047, 21.262], [2.488, 4.046, 22.788], [4.929, 7.552, 22.735], [8.884, 5.797, 22.362], [0.8, 2.407, 16.929], [7.739, 4.047, 22.79], [2.161, 2.297, 20.974], [4.686, 2.152, 18.689], [1.825, 8.827, 14.639], [8.879, 0.435, 18.942], [2.731, 6.484, 17.383], [2.266, 4.682, 16.368], [2.489, 0.546, 22.788], [1.145, 9.341, 16.732], [8.855, 10.372, 16.225], [3.646, 0.257, 18.47], [7.411, 2.298, 20.975], [3.633, 5.796, 22.363], [3.634, 9.295, 22.362], [6.298, 4.048, 21.263], [0.072, 1.981, 14.23], [6.192, 5.646, 18.325], [5.176, 9.233, 18.617], [2.161, 9.297, 20.973], [0.22, 4.141, 18.975], [8.381, 2.497, 17.239], [5.932, 2.002, 16.977], [5.984, 3.863, 19.132], [8.398, 5.537, 13.842], [10.452, 6.352, 16.691], [5.045, 3.666, 14.144], [7.285, 2.471, 14.755], [10.139, 2.172, 18.571], [1.047, 0.547, 21.262], [8.885, 2.298, 22.363], [10.18, 4.052, 22.732], [10.134, 2.304, 20.778], [6.298, 9.478, 17.07], [7.739, 7.547, 22.787], [1.048, 7.547, 21.26], [8.884, 9.297, 22.362], [2.488, 7.546, 22.786], [10.132, 9.306, 20.776], [10.132, 5.806, 20.776], [8.24, 7.549, 13.294], [9.352, 8.274, 18.449], [6.167, 7.511, 19.161], [7.486, 0.487, 17.471], [2.161, 5.796, 20.973], [9.61, 8.613, 16.382], [6.298, 7.547, 21.262], [0.941, 0.638, 19.166], [6.298, 0.546, 21.261], [1.272, 7.368, 19.003], [7.411, 5.796, 20.976], [10.18, 7.552, 22.733], [0.007, 8.178, 14.642], [3.634, 2.296, 22.364], [4.883, 2.303, 20.779], [4.929, 4.051, 22.735], [4.929, 0.549, 22.734], [4.882, 5.806, 20.778], [8.199, 5.767, 18.021], [2.037, 3.383, 17.207], [9.939, 4.105, 15.354], [0.091, 2.738, 15.577], [9.308, 9.493, 19.387], [3.523, 8.207, 18.187], [4.57, 5.851, 17.249], [2.3, 5.433, 13.735], [9.579, 7.281, 11.89], [2.396, 9.357, 11.442], [0.937, 5.444, 15.094], [4.445, 0.209, 12.418], [3.757, 4.809, 14.832], [8.84, 2.853, 13.419], [3.122, 3.091, 18.212], [1.883, 2.342, 12.382]]}, "structure_after_r2SCAN": {"cell_angstrom": [10.5, 10.5, 28.0], "elements": "O Si O Si O O O Si Si Si Si O O O O O O O Si O O O O O O O O Si Si O O O Si Si Si Si O O O O O Si O Si Si O O Si O O O Si Si Si O O Si O O O O O O O O O O Si Si O O Si O O O Hf Hf O O O O Hf Hf O O Hf O O O Hf Hf O Hf O O O O O O Hf Hf Hf O Hf Hf O O O O O O O O O Hf Hf Hf O O O O Hf Hf O O O Hf O O Hf O Hf Hf O Hf O O O O Hf O O O O O Be O Be Be O O O O Mg Mg Be Mg Mg O O", "tags": "0001110010001000011100110010001011000011000011100001111111001111101111101221112211222212211111211122221112111111111222212222221111212121221222221111111111111111", "positions_angstrom": [[5.39, 8.342, 5.843], [2.246, 3.444, 5.927], [2.34, 6.485, 7.911], [1.231, 1.183, 13.332], [9.074, 5.12, 10.644], [5.353, 1.061, 13.177], [1.194, 2.421, 5.21], [0.856, 8.887, 6.426], [8.971, 4.061, 9.418], [4.861, 2.137, 6.542], [2.404, 6.354, 6.282], [0.125, 1.775, 7.535], [9.552, 9.734, 10.499], [1.341, 10.381, 5.988], [5.27, 7.155, 8.159], [6.27, 3.005, 6.554], [5.158, 4.375, 8.402], [1.199, 5.695, 11.413], [2.66, 1.998, 10.926], [6.349, 7.479, 12.638], [3.773, 2.955, 5.635], [7.704, 4.504, 8.438], [8.846, 1.359, 12.031], [1.915, 7.896, 12.797], [3.962, 6.274, 5.914], [1.108, 8.76, 8.023], [2.375, 7.967, 10.177], [6.443, 4.4, 7.407], [5.823, 9.786, 6.457], [7.312, 9.922, 5.868], [7.271, 0.327, 10.332], [1.628, 7.661, 5.687], [4.946, 7.854, 11.932], [7.432, 1.906, 10.836], [0.986, 2.712, 8.515], [5.941, 8.342, 9.015], [6.418, 5.698, 6.414], [5.719, 9.681, 8.086], [0.575, -0.018, 12.39], [2.203, 0.288, 14.271], [4.353, 1.982, 8.093], [0.433, 1.247, 6.031], [5.031, 0.62, 5.984], [8.786, 10.09, 6.421], [9.44, 10.35, 12.002], [3.386, 0.58, 11.272], [2.719, 7.285, 15.591], [1.553, 7.498, 8.925], [9.752, 8.802, 6.158], [9.444, 0.815, 5.569], [1.853, 4.984, 5.592], [2.356, 6.376, 12.326], [10.257, 6.234, 10.818], [7.038, 2.915, 16.236], [1.57, 1.813, 9.745], [3.954, 6.536, 11.996], [5.994, 2.474, 13.483], [6.077, 2.461, 10.055], [0.121, 3.906, 9.162], [8.699, 10.322, 8.036], [7.538, 8.364, 9.345], [4.2, 9.129, 12.646], [5.189, 8.372, 10.426], [0.113, 6.838, 9.372], [3.65, 3.173, 10.412], [2.088, 3.343, 7.526], [8.63, 9.467, 13.064], [8.268, 9.825, 9.501], [4.821, 3.017, 9.267], [8.595, 2.608, 9.951], [7.037, 2.851, 12.268], [5.295, 6.881, 6.557], [8.148, 7.466, 15.445], [7.632, 0.47, 22.704], [7.304, 9.22, 20.891], [10.009, 6.075, 18.561], [1.956, 9.483, 18.386], [6.088, 0.466, 19.098], [10.073, 0.474, 22.653], [4.776, 9.226, 20.695], [6.792, 4.499, 16.335], [8.518, 5.493, 15.676], [0.942, 3.969, 21.18], [2.381, 3.968, 22.706], [4.823, 7.474, 22.653], [8.778, 5.72, 22.28], [0.749, 2.382, 16.856], [7.632, 3.969, 22.708], [2.055, 2.219, 20.892], [4.634, 2.078, 18.585], [1.871, 8.791, 14.546], [8.801, 0.362, 18.869], [2.728, 6.423, 17.278], [2.228, 4.63, 16.267], [2.382, 0.468, 22.706], [1.158, 9.288, 16.656], [8.862, 10.328, 16.17], [3.604, 0.192, 18.378], [7.304, 2.221, 20.892], [3.527, 5.719, 22.281], [3.528, 9.218, 22.28], [6.192, 3.971, 21.181], [0.071, 1.946, 14.175], [6.17, 5.57, 18.247], [5.129, 9.16, 18.522], [2.054, 9.22, 20.891], [0.21, 4.057, 18.931], [8.345, 2.45, 17.188], [5.896, 1.95, 16.894], [5.925, 3.796, 19.06], [8.32, 5.481, 13.776], [10.437, 6.299, 16.616], [5.048, 3.563, 14.131], [7.299, 2.412, 14.709], [10.081, 2.101, 18.47], [0.941, 0.47, 21.18], [8.778, 2.22, 22.281], [10.073, 3.975, 22.65], [10.027, 2.227, 20.696], [6.249, 9.405, 16.979], [7.633, 7.469, 22.705], [0.942, 7.47, 21.178], [8.778, 9.219, 22.28], [2.382, 7.468, 22.704], [10.026, 9.229, 20.694], [10.026, 5.728, 20.694], [8.212, 7.515, 13.222], [9.336, 8.219, 18.349], [6.098, 7.435, 19.087], [7.44, 0.409, 17.361], [2.054, 5.718, 20.891], [9.63, 8.564, 16.285], [6.192, 7.47, 21.18], [0.861, 0.555, 19.083], [6.191, 0.469, 21.179], [1.218, 7.304, 18.955], [7.305, 5.719, 20.894], [10.073, 7.475, 22.65], [0.068, 8.081, 14.593], [3.527, 2.219, 22.282], [4.777, 2.225, 20.697], [4.822, 3.974, 22.652], [4.823, 0.471, 22.652], [4.776, 5.728, 20.696], [8.179, 5.716, 17.966], [1.994, 3.344, 17.122], [9.93, 4.089, 15.252], [0.071, 2.722, 15.491], [9.264, 9.432, 19.281], [3.474, 8.137, 18.125], [4.562, 5.786, 17.164], [2.299, 5.413, 13.649], [9.605, 7.226, 11.894], [2.35, 9.367, 11.388], [0.914, 5.456, 14.98], [4.443, 0.156, 12.394], [3.723, 4.714, 14.722], [8.854, 2.877, 13.324], [3.086, 3.037, 18.12], [1.91, 2.313, 12.369]]}, "run_times": ["melt and quench of 2 cells with the learned potential PET-MAD, 64 runs (160 atoms): 2,148 to 7,943 s each on 4 vCPUs (AMD EPYC, Intel Xeon).", "r²SCAN relaxation, 126 runs (160 atoms): 101 to 791 s each on 16 vCPUs (AMD EPYC, Intel Xeon).", "HSE06 single point, 4 runs (160 atoms): 426 to 880 s each on 16 vCPUs (AMD EPYC, Intel Xeon)."]}